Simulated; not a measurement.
{"formula": "YScO3", "space_group": "Ibca", "property": "point defect", "of": {"defect": "interstitial H"}, "method": {"name": "r²SCAN supercell at one k-point, searched from several starting structures in PBEsol, corrected for its size, and set against HSE06's band edges, with the energies of the states that are stable or nearly so from a larger supercell of 160 atoms", "program": "VASP 6.6.1, with our DFT code for the band edges and the permittivity, and pydefect 0.10.1 for the correction", "known_error": "Hydrogen's levels were 0.07 eV from measured ones on average in eight semiconductors, though in wide gaps it came out deep where a shallow state is also seen; formation energies were 0.5 eV off for Schottky and Frenkel pairs, nearly all in halides, and a like calculation of neutral oxygen vacancies was 0.8 eV off; those tests had no larger supercell."}, "notes": ["Charges from +1 to −1 were calculated, in a supercell of 80 atoms whose images lie 10.2 Å apart. There, at one mean-value k-point, away from Γ, VASP relaxed 23 defect structures with PBEsol, and then, with r²SCAN, the best at each charge that the defect held. A relaxation stops, often at its first step in the second functional, once it is predicted to gain under 4 meV more in the first or 8 meV in the second, and that gain is counted. One that runs out of steps may have up to 50 meV left. The size correction (after Kumagai and Oba) uses a static permittivity of 14.6 to 17.7 by axis.", "Only its likeliest places were calculated, so a lower one may have been missed. Only the nearest neighbours are listed, so longer bonds may be left out. HSE06 often makes so wide a gap too narrow, by a few tenths of an eV or, in the widest, by over 2 eV, so levels may lie further from one edge or both than is given, and one just inside the true gap may be missed. The edges' error also passes into the formation energies of charged states, and of those with a shallow or localised carrier.", "The remaining notes are on the crystal's structure and ground state.", "The gap in r²SCAN is typically 20 to 30% too narrow, by our tests."], "caution": "Some of these results are doubtful; see the notes after them.", "structure": {"cell": {"a": 10.187, "b": 10.213, "c": 10.293}, "sites": [["Y", "8d", 0.25, 0.0322, 0], ["Y", "8e", 0, 0.25, 0.0361], ["Sc", "8b", 0.25, 0.25, 0.25], ["Sc", "8c", 0.4626, 0, 0.25], ["O", "16f", 0.1098, 0.1505, 0.8744], ["O", "16f", 0.1163, 0.1082, 0.1616], ["O", "16f", 0.1577, 0.1224, 0.6182]], "relaxed_in": "r²SCAN", "starting_structure": "an ordered model of a disordered alloy, made by putting other elements into a structure from the Materials Project or the Crystallography Open Database and relaxing it with the learned potential PET-OMat"}, "values": {"host_band_gap_eV": 5.62, "stable_charges": [1, -1], "transition_levels": [{"charges": "+1/-1", "above_valence_band_eV": 3.58, "below_conduction_band_eV": 2.03}], "formation_energy_with_fermi_level_at_valence_band_top_eV": {"+1": -2.19, "-1": 4.97}, "formation_energy_with_fermi_level_in_mid_gap_eV": 0.61, "growth_for_these_energies": {"favours_the_defect": "most", "chemical_potentials_from_elements_at_0_K_eV": {"H": -0.71}, "in_equilibrium_with": ["H₂ gas at 1000 K and 1 bar"]}}, "ground_state": {"method": "r²SCAN", "program": "our DFT code", "energy_above_hull_meV_per_atom": 38, "magnetic_order": "none"}, "notes_on_the_results": {"notes": ["Aligned by the mean electrostatic potential, HSE06's valence-band top lies 0.72 eV below r²SCAN's, and its conduction-band bottom 0.36 eV above r²SCAN's, whose gap is 4.54 eV with the supercell's settings. Unless it is said below, a deep level stays put while those edges move, so its depth changes by that edge's shift.", "With r²SCAN, VASP also relaxed the states that are stable or nearly so in a larger supercell, of 160 atoms whose images lie 14.4 Å apart, and corrected them likewise. That changed their energies by +0.01 eV at +1, +0.01 eV at 0 and −0.02 eV at −1. The results include those changes, while the structures and any other state's energy are the first cell's. Counting from the valence-band top, the first cell alone gave (+1/−1) at 3.60 eV.", "The level (+1/−1) takes more than one electron at once (negative U), and there the charge 0 lies 1.21 eV higher with its electron self-trapped (and its self-interaction taken out).", "At a charge of +1, it has 1 O at 1.01 Å. At a charge of −1, it has 1 Sc at 2.06 Å, 2 Y at 2.13 to 2.21 Å and 3 O at 2.34 to 2.47 Å.", "These further numbers aren't settled. The distortion that traps the electron costs 1.16 eV, so that its light would peak at 3.63 eV.", "With the Fermi level at the valence-band top, the formation energy is 2.60 eV at a charge of 0. By these runs that charge is never stable.", "H₂ is taken as no richer than at 1000 K and 1 bar, and all else is at 0 K. Steam and hydrogen's other gaseous compounds are counted only as solids at 0 K, so in a crystal that hydrogen reduces easily the true formation energy is higher. With the Fermi level less than 2.19 eV above the valence-band top, or less than 0.65 eV below the conduction-band bottom, its energy is below zero, so it would form until it had pushed the Fermi level back.", "The remaining notes are on the crystal's structure and ground state.", "Another structure of this formula, one from the Materials Project in space group Pnma, lies 23 meV per atom below the crystal."]}, "run_times": {"this_property": ["Our DFT code, r²SCAN single point (40 atoms, 3×3×3 k-mesh): 17 s on 4 vCPUs (AMD EPYC).", "Our DFT code, HSE06 single point with band energies (40 atoms, 16 k-points, bands at 5 k-points): 5.4 min on 16 vCPUs (Intel Xeon).", "Our DFT code, r²SCAN single point with band energies (40 atoms, 32 k-points, bands at 4 k-points): 28 s on 4 vCPUs (Intel Xeon 6975P-C).", "Our DFT code, r²SCAN DFPT Γ-point phonons, permittivity and Born charges with their ground state (40 atoms, 3×3×3 k-mesh, further k-points of its own for the field's response): 7 s on one H100 GPU.", "pydefect, finite-size charge corrections, 32 runs: 2 to 5 s each on 4 vCPUs (AMD EPYC), summing to 88 s.", "Its runs, timed or not, include those on the perfect crystal, and any on an element, but not those behind its hull of competing phases."]}}